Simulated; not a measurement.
{"formula": "KScGe2Cl8", "space_group": "P-1", "property": "electric field gradients and quadrupole couplings", "method": {"name": "r²SCAN+rVV10", "program": "dft", "known_error": "In our tests on 74 crystals, 83 quadrupole couplings of various elements lay typically 10% from the measured ones, and within 25% four times in five, though small ones can be far off."}, "notes": ["The gradients are for atoms at rest. Vzz is the tensor's principal value of largest size. A coupling is the size of eQVzz/h, for the isotope's tabulated quadrupole moment Q (Stone, IAEA, INDC(NDS)-0833, 2021). A site's number counts its element's sites in the structure's order.", "The remaining notes are on the crystal's structure and ground state.", "The gap of a halide in r²SCAN+rVV10 is typically 25 to 35% too narrow, by our tests."], "caution": "The crystal's structure or ground state is in some doubt; see the notes after the results.", "structure": {"cell": {"a": 5.882, "b": 7.012, "c": 8.001, "alpha": 91.07, "beta": 102.75, "gamma": 96.29}, "sites": [["K", "1a", 0, 0, 0], ["Sc", "1b", 0, 0, 0.5], ["Ge", "2i", 0.4732, 0.6164, 0.2611], ["Cl", "2i", 0.147, 0.7136, 0.379], ["Cl", "2i", 0.21, 0.2203, 0.3426], ["Cl", "2i", 0.2633, 0.6253, -0.0127], ["Cl", "2i", 0.3516, 0.0487, 0.7526]], "relaxed_in": "r²SCAN+rVV10", "starting_structure": "a calculated one from the Alexandria database"}, "values": {"sites": {"K": {"Vzz_1e21_V_per_m2": -1.97, "asymmetry": 0.32, "isotope": "39K", "quadrupole_coupling_size_MHz": 2.87, "highest_NQR_line_MHz": 1.46}, "Sc": {"Vzz_1e21_V_per_m2": -4.05, "asymmetry": 0.14, "isotope": "45Sc", "quadrupole_coupling_size_MHz": 21.5, "highest_NQR_line_MHz": 4.61}, "Ge": {"Vzz_1e21_V_per_m2": -14.5, "asymmetry": 0.2, "isotope": "73Ge", "quadrupole_coupling_size_MHz": 68.7, "highest_NQR_line_MHz": 11.4}, "Cl1": {"Vzz_1e21_V_per_m2": 13.6, "asymmetry": 0.15, "Vzz_axis": "towards a neighbouring Ge", "isotope": "35Cl", "quadrupole_coupling_size_MHz": 26.9, "highest_NQR_line_MHz": 13.5}, "Cl2": {"Vzz_1e21_V_per_m2": 5.64, "asymmetry": 0.75, "Vzz_axis": "towards a neighbouring Sc", "isotope": "35Cl", "quadrupole_coupling_size_MHz": 11.1, "highest_NQR_line_MHz": 6.07}, "Cl3": {"Vzz_1e21_V_per_m2": 15.2, "asymmetry": 0.18, "Vzz_axis": "towards a neighbouring Ge", "isotope": "35Cl", "quadrupole_coupling_size_MHz": 30.1, "highest_NQR_line_MHz": 15.1}, "Cl4": {"Vzz_1e21_V_per_m2": 9.13, "asymmetry": 0.69, "Vzz_axis": "at 14° to its shortest bond (to Ge)", "isotope": "35Cl", "quadrupole_coupling_size_MHz": 18.0, "highest_NQR_line_MHz": 9.72}}}, "ground_state": {"method": "r²SCAN+rVV10", "program": "dft", "energy_above_hull_meV_per_atom": 48, "magnetic_order": "none"}, "notes_on_the_results": {"notes": ["By Löwdin's projections, Cl1's p orbital along the axis of Vzz holds 1.63 electrons, and the two across it 1.90 each on average; Cl3's p orbital along the axis of Vzz holds 1.59 electrons, and the two across it 1.91 each on average; Cl4's p orbital along the axis of Vzz holds 1.67 electrons, and the two across it 1.87 each on average. These counts move charge from anions to cations, so they compare only between sites with like neighbours, and to about 0.03 electron. In our tests such counts followed large changes of a gradient, but not always those of about 10%.", "The remaining notes are on the crystal's structure and ground state.", "The crystal's relaxation moved far from the starting structure."]}, "run_times": {"this_property": ["r²SCAN+rVV10 single point with electric field gradients (12 atoms, 144 k-points): 25 s on 16 vCPUs (Intel Xeon).", "r²SCAN+rVV10 single point (12 atoms, 144 k-points): 37 s on 16 vCPUs (Intel Xeon).", "Together these used 17 vCPU-minutes."]}}